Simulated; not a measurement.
{"formula": "SrAu2F8", "space_group": "I422", "property": "lattice thermal conductivity", "of": {"temperature_K": 300}, "method": {"name": "the phonons' Boltzmann equation with three-phonon, four-phonon and isotope scattering, and wave-like tunnelling between branches, on forces from r²SCAN", "program": "The DFT code, phono3py 4.13 and FourPhonon 1.3, with our own scripts for the force constants", "known_error": "In our test of r²SCAN near 300 K on 7 crystals with such strongly damped phonons, it was typically a factor of 1.4 from the measured value, and mostly too low."}, "notes": ["The crystal is taken as perfectly ordered, and any mixing of its elements on one kind of site, as in a solid solution, would usually lower the conductivity, and greatly if their masses differ widely.", "The conductivity is a mean over directions, for the perfect lattice as it is at 0 K, whether or not that survives to this temperature.", "The force constants were fitted to the forces in 126 randomly displaced supercells, with Born charges found by perturbation theory with r²SCAN.", "The strongest bonds set the cubic forces' share, which says little of a loosely held atom.", "The carriers' medians are weighted by the heat that each mode carries, and that of the free path needn't be the product of the other two. These medians follow whichever modes still carry the heat, so more scattering can raise them.", "Branches are counted from the lowest at each wavevector.", "The phonons' mesh has 810 wavevectors, and a listed mode's share of the heat is that of all its equivalent wavevectors together. The modes nearest Γ also stand for the longer waves that the mesh misses, so their shares, and those of the lowest frequencies, depend on the mesh. The four-phonon rates are sampled at random, so the lifetime and share of a mode that is scattered mostly that way can be far off.", "Tunnelling between branches is in the conductivity, and is left out of the shares of the heat and of the medians.", "Wavevectors q are in the reciprocal axes of the conventional cell.", "The values leave out spin–orbit coupling.", "The remaining notes are on the crystal's structure and ground state.", "In our tests on compounds of Rh, Ir, Pd, Pt or Au with oxygen or a halogen, the gap in r²SCAN was typically 30 to 50% narrower than HSE06's, which may itself be too wide."], "caution": "Some of these results are doubtful; see the notes after them.", "values": {"conductivity_W_per_m_K": 1.5, "conductivity_by_axis_W_per_m_K": {"a": 1.3, "b": 1.3, "c": 1.9}, "isotopically_pure_conductivity_W_per_m_K": 1.5, "conductivity_in_100_nm_grains_W_per_m_K": 1.1, "conductivity_by_axis_within_one_100_nm_grain_W_per_m_K": {"a": 0.98, "b": 0.98, "c": 1.4}, "frequency_below_which_heat_is_carried_in_100_nm_grains_cm-1": {"50%": 33, "90%": 128}, "percent_of_heat_by_the_lowest_three_branches_in_100_nm_grains": 76, "lattice_thermal_diffusivity_mm2_per_s": 0.69, "isochoric_heat_capacity_MJ_per_m3_K": 2.12, "heat_carriers": {"median_free_path_nm": 19, "median_speed_km_per_s": 1.5, "median_lifetime_ps": 12, "percent_of_heat_capacity_that_carries_half_the_heat": 0.94}, "frequency_below_which_heat_is_carried_cm-1": {"50%": 28, "90%": 102}, "percent_of_heat_by_frequency_cm-1": {"0 to 20": 32, "20 to 40": 39, "40 to 60": 15, "60 to 80": 3, "80 to 100": 1, "100 to 120": 2, "120 to 140": 1, "140 to 160": 1, "160 to 180": 1, "over 180": 5}, "percent_of_heat_by_branch": {"1": 31, "2": 24, "3": 27, "4": 5, "5": 1, "6": 1, "7 to 33": 12}, "modes_that_carry_the_most_heat": [{"branch": 3, "at": "q = (1/9, 0, 0)", "equivalent_wavevectors": 4, "frequency_cm-1": 17, "speed_km_per_s": 2.5, "lifetime_ps": 59, "percent_of_heat": 6.2}, {"branch": 3, "at": "q = (1/9, 0, 1/5)", "equivalent_wavevectors": 8, "frequency_cm-1": 26, "speed_km_per_s": 2.8, "lifetime_ps": 22, "percent_of_heat": 4.7}, {"branch": 3, "at": "q = (0, 0, 1/5)", "equivalent_wavevectors": 2, "frequency_cm-1": 18, "speed_km_per_s": 3.0, "lifetime_ps": 72, "percent_of_heat": 4.6}, {"branch": 1, "at": "q = (1/9, 0, 1/5)", "equivalent_wavevectors": 8, "frequency_cm-1": 12, "speed_km_per_s": 1.3, "lifetime_ps": 57, "percent_of_heat": 2.7}, {"branch": 1, "at": "q = (1/9, 0, 0)", "equivalent_wavevectors": 4, "frequency_cm-1": 11, "speed_km_per_s": 1.7, "lifetime_ps": 56, "percent_of_heat": 2.7}, {"branch": 1, "at": "q = (1/9, 1/9, 1/5)", "equivalent_wavevectors": 8, "frequency_cm-1": 14, "speed_km_per_s": 1.5, "lifetime_ps": 39, "percent_of_heat": 2.2}, {"branch": 3, "at": "q = (1/9, 1/9, 1/5)", "equivalent_wavevectors": 8, "frequency_cm-1": 32, "speed_km_per_s": 2.6, "lifetime_ps": 12, "percent_of_heat": 2.0}, {"branch": 1, "at": "q = (0, 0, 1/5)", "equivalent_wavevectors": 2, "frequency_cm-1": 9, "speed_km_per_s": 1.5, "lifetime_ps": 110, "percent_of_heat": 1.9}], "heat_capacity_weighted_anharmonic_linewidth_percent_of_frequency": 4.3, "that_linewidth_without_four_phonon_scattering_percent": 2.1, "cubic_forces_at_classical_thermal_displacements_percent_of_harmonic": 18, "four_phonon_percent_of_heat_carrying_phonons_scattering": 20, "tunnelling_percent_of_conductivity": 12}, "structure": {"cell": {"a": 5.729, "c": 11.086}, "sites": [["Sr", "2a", 0, 0, 0], ["Au", "4d", 0, 0.5, 0.25], ["F", "16k", 0.164, 0.3244, 0.8726]], "relaxed_in": "r²SCAN", "starting_structure": "a calculated one, made by putting other elements into a structure from the Materials Project or the Crystallography Open Database and relaxing it with the learned potential PET-OMat"}, "ground_state": {"method": "r²SCAN", "program": "dft", "energy_above_hull_meV_per_atom": 7, "magnetic_order": "none"}, "notes_on_the_results": {"notes": ["The conductivity would be 32% higher without four-phonon scattering, and unchanged in the relaxation-time approximation.", "Our own correction for the longest sound waves, which phono3py's mesh samples poorly, gives 12% of the conductivity.", "The grains' walls are taken to scatter every phonon. The conductivity in grains includes 0.18 W/(m K) of tunnelling, which was calculated again with the walls' scattering added to the modes' widths. The values by axis within one grain include tunnelling.", "Tunnelling isn't calculated again for the mean values without four-phonon scattering and with one isotope of each element, but is held at 0.18 W/(m K).", "By the fitted force constants, the lowest optical mode at Γ is 45 cm⁻¹, moving the atoms mostly along c, with 66% of its kinetic energy on Au and 34% on F; and the lowest mode of the waves that double the cell, at q = (1/2, 0, 1/2), is 32 cm⁻¹, moving the atoms mostly along c, with 63% of its kinetic energy on Au, 24% on F and 13% on Sr. Under 40 cm⁻¹ the fit can be off by tens of cm⁻¹, and can hide a weak instability. A mode can be low because its atoms are heavy, so these shares needn't show which atom is held most loosely.", "At 300 K its phonons are strongly damped. Heat then also shifts their frequencies, which is left out, and can change the value by a third or more.", "A separate calculation of its harmonic spectrum, by frozen waves, found no imaginary mode at its own wavevectors.", "The remaining notes are on the crystal's structure and ground state.", "The crystal lies 7 meV per atom above another structure of this formula, one built by analogy with a form of BaAu₂F₈, in space group I-4."]}, "run_times": {"this_property": ["Drawing of randomly displaced supercells: 2 s on 4 vCPUs (AMD EPYC).", "r²SCAN single point, 42 runs: from 5 s to 17 s (both of those: 55 atoms, 6 k-points) on 16 vCPUs, summing to 7.1 min.", "r²SCAN single point, 88 runs: from 9 s (33 atoms, 4 k-points) to 31 s (44 atoms, 2×2×2 k-mesh) on 4 vCPUs (AMD EPYC), summing to 29 min.", "r²SCAN DFPT permittivity and Born charges with their ground state (11 atoms, 75 k-points, further k-points of its own for the field's response): 12 s on 16 vCPUs (AMD EPYC).", "phono3py and FourPhonon, phonon Boltzmann transport with three-phonon scattering and randomly sampled four-phonon processes, after a fit of force constants to given forces (11 atoms, 810 three-phonon q-points): 3.6 min on 16 vCPUs (AMD EPYC).", "Together these used 4.8 vCPU-hours."]}}